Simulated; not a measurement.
{"formula": "SrCrO4", "space_group": "P2_1/c", "property": "refractive index and optical absorption", "method": {"name": "r²SCAN by independent particles, moved to HSE06's gap, without excitons, local fields, phonons or spin–orbit coupling", "program": "dft", "known_error": "In our tests on 54 crystals with direct gaps over 1.2 eV, it missed the refractive index measured below the gap by 3% on average, while Abbe numbers were about a quarter too high, and absorption near the edge was often only half the measured."}, "notes": ["The chromate ion also absorbs light below this gap, by an excitation within the ion, so the gap is no edge of absorption. The onsets and the Abbe number are then too high, and the index too low.", "The onsets share the error of HSE06's gap. We have no test on chromates, and in our tests on 35 oxides of other early transition metals with wide gaps, HSE06 lay 1.0 eV above the measured edge of absorption on average.", "Coordinates of k are in the reciprocal axes of the conventional cell.", "The remaining notes are on the crystal's structure and ground state.", "In a chromate or an alkali metal's vanadate, the gap in r²SCAN can be too wide, as four were by 15 to 23% in our tests."], "caution": "The crystal's structure or ground state is in some doubt; see the notes after the results.", "values": {"refractive_index_at_long_wavelengths": 2.03, "electronic_permittivity": 4.1, "refractive_index_at_589_nm": 2.1, "refractive_index_at_589_nm_by_polarisation": {"along b": 2.06, "at 20° from a": 2.08, "at 60° from c": 2.15}, "birefringence_at_long_wavelengths": 0.082, "birefringence_at_589_nm": 0.091, "abbe_number": 19, "onset_of_direct_absorption_at_1_per_μm_eV": 4.31, "onset_above_band_gap_eV": 0.03, "onset_of_direct_absorption_at_10_per_μm_eV": 4.42, "direct_absorption_at_589_nm_per_μm": 0, "efficiency_of_an_ideal_solar_cell_0.5_μm_thick_by_direct_absorption_percent": 0.0}, "measured": ["The measured optical gap is 2.45 eV, taken as an indirect gap, at an unstated temperature, by optical absorption, on a single crystal, taken here to be of the form with space group P2_1/c (Gleissner et al., arXiv:1610.06738, 2016).", "A measured optical gap includes the effect of vibrations, which usually narrow it, by as much as 1 eV in the widest gaps. The exciton's binding lowers it too, and only some calculations include that. It can lie above a calculated one where the gap is indirect or forbidden, or where it is read from a Tauc plot, which depends on the kind of transition that is assumed.", "Measured: refractive index 2.01."], "structure": {"cell": {"a": 7.089, "b": 7.392, "c": 8.595, "beta": 130.28}, "sites": [["Sr", "4e", 0.1708, 0.1578, 0.3978], ["Cr", "4e", 0.3121, 0.6652, 0.6149], ["O", "4e", 0.1201, 0.6617, 0.0003], ["O", "4e", 0.2004, -0.0046, 0.9436], ["O", "4e", 0.4069, 0.2202, 0.7853], ["O", "4e", 0.3301, 0.602, 0.8063]], "relaxed_in": "r²SCAN", "starting_structure": "a calculated one from the Open Quantum Materials Database"}, "ground_state": {"method": "r²SCAN", "program": "dft", "energy_above_hull_meV_per_atom": 0, "magnetic_order": "none"}, "notes_on_the_results": {"notes": ["Every transition is moved up by 1.15 eV, which makes the least direct gap 4.31 eV, as in HSE06. The band gap in HSE06 is 4.28 eV, and without phonons nothing is absorbed between the two.", "The transition across r²SCAN's least direct gap, at a point near k = (0.5, 0.09, 0), is weak: its Kane energy 2|p|²/m is 0.20 eV, as a mean over polarisations. That is summed over the 2 transitions within about 0.03 eV of the lowest. The first transition at that point whose mean Kane energy is 1 eV or more lies 0.70 eV higher.", "The polarisations' onsets lie close together: their spread, from where one reaches 1 per μm to where all do, is 0.05 eV.", "Up to 11 eV, the mean ε₂, smoothed by 0.1 eV, has peaks of 7.3 at 4.9 eV, 5.1 at 6.7 eV, 6.2 at 8.0 eV and 3.3 at 9.8 eV.", "The remaining notes are on the crystal's structure and ground state.", "The crystal's relaxation moved far from the starting structure."]}, "run_times": {"this_property": ["HSE06 single point with band energies (24 atoms, 20 k-points, bands at 10 k-points): 37 s on 16 vCPUs (Intel Xeon).", "r²SCAN single point with independent-particle optics (24 atoms, 48 k-points, 209 bands, k·p interpolation between the k-points): 2.4 min on 4 vCPUs (Intel Xeon).", "r²SCAN single point with independent-particle optics (24 atoms, 48 k-points, 1 k-point for the optics, 79 empty bands): 56 s on 4 vCPUs (Intel Xeon).", "Together these used 23 vCPU-minutes."]}}